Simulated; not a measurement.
{"formula": "Cu6InSn", "space_group": "Pmm2", "property": "relaxed structure and formation energy", "method": {"name": "r²SCAN", "program": "dft", "known_error": "On alloys and other crystals with few anions or none in our tests, it missed measured formation enthalpies by 0.05 eV per atom and volumes by 1.5% on average. Its competing phases and elements may have used any of our builds. Put on one zero, their energies agreed within 0.13 meV per atom in nine of ten, but about one magnetic run in fifty ended in another state."}, "notes": ["A learned potential took the relaxation's first steps, and DFT finished it. No distortion of lower symmetry was looked for, except any that an order of spins or orbitals brings, so the crystal may be unstable against one.", "The values with spin–orbit coupling rest on a further run, with no atom moved. All the others leave it out.", "The hull is built from a list of measured and predicted phases of these elements, in the same method. Most of those were relaxed by a learned potential and then loosely by DFT, which in a few left the potential's cell as it was.", "In our tests the cohesive energies of 22 transition metals missed by 0.4 eV per atom on average, and a compound carries its elements' errors in proportion.", "The states at the Fermi level are averaged over about 0.1 eV.", "A label such as Cu1 counts that element's sites, in the structure's order.", "The formation energy is relative to fcc Cu, tetragonal In and grey Sn.", "r²SCAN puts grey tin, the reference for Sn, about 0.1 eV per atom too far below white tin, the metal (against the real difference in Mehl et al., arXiv:2010.07168). So a metal's formation energy can be about 0.1 eV too high for each Sn atom, as our fit to measured intermetallics also finds, with a wide scatter. That changes its energy above the hull only where elemental Sn is a competing phase."], "structure": {"cell": {"a": 4.297, "b": 5.427, "c": 4.776}, "sites": [["Cu", "1a", 0, 0, 0], ["Cu", "1d", 0.5, 0.5, 0.4083], ["Cu", "2g", 0, 0.253, 0.5456], ["Cu", "2h", 0.5, 0.2451, 0.855], ["In", "1b", 0, 0.5, 0.0448], ["Sn", "1c", 0.5, 0, 0.3521]], "relaxed_in": "r²SCAN", "before_relaxation": {"source": "a calculated one from the Alexandria database", "space_group": "Pmm2", "cell": {"a": 4.336, "b": 5.48, "c": 4.879}, "sites": [["Cu", "1a", 0, 0, 0], ["Cu", "1d", 0.5, 0.5, 0.4134], ["Cu", "2g", 0, 0.2525, 0.5497], ["Cu", "2h", 0.5, 0.2456, 0.8567], ["In", "1b", 0, 0.5, 0.0486], ["Sn", "1c", 0.5, 0, 0.3531]]}}, "values": {"formation_energy_eV_per_atom": 0.01, "energy_above_hull_meV_per_atom": 26, "cohesive_energy_eV_per_atom": 3.62, "band_gap_eV": 0.0, "states_at_fermi_level_per_eV_per_atom": 0.27, "unenhanced_sommerfeld_coefficient_mJ_per_K2_per_mol_of_atoms": 0.64, "density_g_per_cm3": 9.17, "volume_Å3_per_atom": 13.92, "magnetic_order": "none", "formation_energy_with_spin_orbit_eV_per_atom": 0.01, "band_gap_with_spin_orbit_eV": 0.0, "states_at_fermi_level_with_spin_orbit_per_eV_per_atom": 0.27, "dimensions_of_bonding": 3, "is_polar": true, "nearest_neighbours_Å": {"Cu–Cu": 2.54, "Cu–In": 2.71, "Cu–Sn": 2.71}, "neighbours": {"Cu1": "8 Cu (2 at 2.57, 4 at 2.62 and 2 at 2.95 Å), 2 In at 2.72 Å and 2 Sn at 2.73 Å [anticuboctahedron]", "Cu2": "8 Cu (2 at 2.54, 4 at 2.62 and 2 at 2.98 Å), 2 Sn at 2.73 Å and 2 In at 2.76 Å [anticuboctahedron]", "Cu3": "8 Cu at 2.57 to 2.95 Å, 2 Sn at 2.71 Å and 2 In at 2.74 Å [anticuboctahedron]", "Cu4": "8 Cu at 2.54 to 2.98 Å, 2 In at 2.71 Å and 2 Sn at 2.72 and 2.75 Å [anticuboctahedron]", "In": "12 Cu at 2.71 to 2.76 Å [anticuboctahedron]", "Sn": "12 Cu at 2.71 to 2.75 Å [anticuboctahedron]"}, "shortest_distances_of_other_pairs_Å": {"In–Sn": 3.76}, "lowest_mixture_of_other_formulas": [{"formula": "Cu", "share_of_atoms": 0.458}, {"formula": "Cu7In3", "space_group": "P-1", "share_of_atoms": 0.417, "formation_energy_eV_per_atom": -0.038, "structure_is_from": "the Materials Project"}, {"formula": "Sn", "share_of_atoms": 0.125}], "energy_above_that_mixture_meV_per_atom": 26}, "notes_on_the_results": {"notes": ["Another structure of this formula, one from Alexandria in space group P-6m2, is level with the crystal, and has nearly the same volume.", "No lower state came from starting with parallel spins."]}, "run_times": {"relaxation_and_ground_state": ["The learned potential PET-MAD, first guess at the structure, which DFT may not use (8 atoms): 16 s on 4 vCPUs (AMD EPYC).", "r²SCAN single point, 5 runs (8 atoms): from 15 s (96 k-points, spin-polarised) to 39 s (784 k-points) on 4 vCPUs (Intel Xeon), summing to 2.0 min.", "r²SCAN relaxation, 2 runs (8 atoms): 14 s (350 k-points, 5 steps) and 18 s (784 k-points, 4 steps) on 16 vCPUs (Intel Xeon).", "r²SCAN single point with band energies (8 atoms, 420 k-points, bands at 320 k-points): 10 s on 16 vCPUs (AMD EPYC).", "r²SCAN single point with density of states (8 atoms, 216 k-points, 1,728-point k-mesh for the density of states): 14 s on 16 vCPUs (Intel Xeon).", "r²SCAN+SOC single point with density of states (8 atoms, 216 k-points, 1,728-point k-mesh for the density of states): 25 s on 16 vCPUs (AMD EPYC).", "Together these used 31 vCPU-minutes."]}}